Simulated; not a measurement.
{"series": "surface segregation, as the dopant changes (crystal: Ge; face: (111)-2×2 with adatoms; cover: none)", "what_changes": "the dopant", "about": "These values are gathered from the members' own records, and the series may have further members that aren't given here. A pair of members is compared in the methods that have both. The methods disagree on it if two put it in opposite orders, each by more than any stated margin, and it's otherwise too close to tell if one is within that margin. Signs are counted likewise. A percentage is null where the mean size is within the margin. Agreement between methods doesn't show that they're right.", "quantities": [{"quantity": "the segregation energy from a deep layer to the lowest site in the outermost layer of the atoms that it replaces, with any cover left in place, in eV", "methods_and_checks": ["Plane-wave PAW DFT on slabs in the DFT code, with no zero-point terms. The structures were relaxed with r²SCAN+rVV10, and any other method is a single point on those. This sort of step missed our check against measurements. Against 6 measured segregation enthalpies on Si(001) and Ge(001), r²SCAN+rVV10 was off by 0.29 eV on average (53% of their mean size), and too low in 4. On the same structures the error was 0.30 eV (53%) in HSE06-D3(BJ), 0.26 eV (47%) in rev-vdW-DF2, 0.28 eV (51%) in RPBE. Of 9 differences over 0.3 eV between those cases, r²SCAN+rVV10 had the right sign in 8, and was off by 0.39 eV (72%) on average. The references are all one laboratory's, from growth that may not have reached equilibrium, and no compound was checked. RPBE has no dispersion term, so can put a state that dispersion binds, as it does a large adsorbed molecule, far too high. The methods' agreement is therefore also counted without it. "], "members": [{"member": "Al", "note": "Its own record lists a doubt.", "r²SCAN+rVV10": -0.18, "HSE06-D3(BJ)": -0.22, "rev-vdW-DF2": -0.04, "RPBE": -0.06}, {"member": "As", "note": "Its own record lists a doubt.", "r²SCAN+rVV10": -0.45, "HSE06-D3(BJ)": -0.38, "rev-vdW-DF2": -0.34, "RPBE": -0.34}, {"member": "B", "r²SCAN+rVV10": 1.22, "HSE06-D3(BJ)": 1.21, "rev-vdW-DF2": 1.38, "RPBE": 1.29}, {"member": "Bi", "r²SCAN+rVV10": -1.64, "HSE06-D3(BJ)": -1.48, "rev-vdW-DF2": -1.48, "RPBE": -1.53}, {"member": "C", "r²SCAN+rVV10": 1.35, "HSE06-D3(BJ)": 1.37, "rev-vdW-DF2": 1.44, "RPBE": 1.37}, {"member": "Ga", "note": "Its own record lists a doubt.", "r²SCAN+rVV10": -0.15, "HSE06-D3(BJ)": -0.23, "rev-vdW-DF2": -0.15, "RPBE": -0.2}, {"member": "In", "note": "Its own record lists a doubt.", "r²SCAN+rVV10": -0.91, "HSE06-D3(BJ)": -0.91, "rev-vdW-DF2": -0.91, "RPBE": -1.01}, {"member": "N", "note": "Its own record lists a doubt. On a finer k-mesh, r²SCAN+rVV10 gives -0.28 eV.", "r²SCAN+rVV10": -0.32, "HSE06-D3(BJ)": -0.57, "rev-vdW-DF2": 0.23, "RPBE": 0.26}, {"member": "P", "r²SCAN+rVV10": -0.02, "HSE06-D3(BJ)": 0.03, "rev-vdW-DF2": 0.11, "RPBE": 0.11}, {"member": "Pb", "r²SCAN+rVV10": -1.36, "HSE06-D3(BJ)": -1.25, "rev-vdW-DF2": -1.3, "RPBE": -1.39}, {"member": "S", "note": "Its own record lists a doubt.", "r²SCAN+rVV10": -1.65, "HSE06-D3(BJ)": -1.82, "rev-vdW-DF2": -1.32, "RPBE": -1.39}, {"member": "Sb", "note": "Its own record lists a doubt.", "r²SCAN+rVV10": -1.09, "HSE06-D3(BJ)": -0.93, "rev-vdW-DF2": -0.97, "RPBE": -0.99}, {"member": "Se", "note": "Its own record lists a doubt.", "r²SCAN+rVV10": -1.94, "HSE06-D3(BJ)": -2.06, "rev-vdW-DF2": -1.61, "RPBE": -1.68}, {"member": "Si", "r²SCAN+rVV10": 0.37, "HSE06-D3(BJ)": 0.4, "rev-vdW-DF2": 0.44, "RPBE": 0.45}, {"member": "Sn", "r²SCAN+rVV10": -0.66, "HSE06-D3(BJ)": -0.57, "rev-vdW-DF2": -0.65, "RPBE": -0.68}, {"member": "Te", "note": "Its own record lists a doubt.", "r²SCAN+rVV10": -2.44, "HSE06-D3(BJ)": -2.36, "rev-vdW-DF2": -2.14, "RPBE": -2.28}], "agreement": {"margin": 0.03, "all methods but RPBE": {"on_each_member's_sign": {"agree": 14, "disagree": 1, "too_close_to_tell": 1}, "on_each_pair's_order": {"agree": 111, "disagree": 5, "too_close_to_tell": 4}}, "all methods": {"on_each_member's_sign": {"agree": 14, "disagree": 1, "too_close_to_tell": 1}, "on_each_pair's_order": {"agree": 111, "disagree": 5, "too_close_to_tell": 4}}, "HSE06-D3(BJ) against r²SCAN+rVV10": {"on_each_member's_sign": {"agree": 15, "disagree": 0, "too_close_to_tell": 1}, "on_each_pair's_order": {"agree": 115, "disagree": 1, "too_close_to_tell": 4}, "mean_difference": 0.00625, "mean_absolute_difference_as_percent_of_the_mean_size": 9.1, "mean_absolute_difference_in_changes_between_members_as_percent_of_their_mean_size": 10.6}, "rev-vdW-DF2 against r²SCAN+rVV10": {"on_each_member's_sign": {"agree": 14, "disagree": 1, "too_close_to_tell": 1}, "on_each_pair's_order": {"agree": 114, "disagree": 3, "too_close_to_tell": 3}, "mean_difference": 0.16, "mean_absolute_difference_as_percent_of_the_mean_size": 16.3, "mean_absolute_difference_in_changes_between_members_as_percent_of_their_mean_size": 12.9}, "RPBE against r²SCAN+rVV10": {"on_each_member's_sign": {"agree": 14, "disagree": 1, "too_close_to_tell": 1}, "on_each_pair's_order": {"agree": 113, "disagree": 3, "too_close_to_tell": 4}, "mean_difference": 0.113, "mean_absolute_difference_as_percent_of_the_mean_size": 14.0, "mean_absolute_difference_in_changes_between_members_as_percent_of_their_mean_size": 13.5}}}, {"quantity": "the segregation energy from a deep layer to the lowest site in the second outermost layer of the atoms that it replaces, with any cover left in place, in eV", "methods_and_checks": ["Plane-wave PAW DFT on slabs in the DFT code, with no zero-point terms. The structures were relaxed with r²SCAN+rVV10, and any other method is a single point on those. This sort of step missed our check against measurements. Against 6 measured segregation enthalpies on Si(001) and Ge(001), r²SCAN+rVV10 was off by 0.29 eV on average (53% of their mean size), and too low in 4. On the same structures the error was 0.30 eV (53%) in HSE06-D3(BJ), 0.26 eV (47%) in rev-vdW-DF2, 0.28 eV (51%) in RPBE. Of 9 differences over 0.3 eV between those cases, r²SCAN+rVV10 had the right sign in 8, and was off by 0.39 eV (72%) on average. The references are all one laboratory's, from growth that may not have reached equilibrium, and no compound was checked. RPBE has no dispersion term, so can put a state that dispersion binds, as it does a large adsorbed molecule, far too high. The methods' agreement is therefore also counted without it. "], "members": [{"member": "Al", "note": "Its own record lists a doubt.", "r²SCAN+rVV10": -0.03, "HSE06-D3(BJ)": -0.11, "rev-vdW-DF2": 0.1, "RPBE": 0.09}, {"member": "As", "note": "Its own record lists a doubt.", "r²SCAN+rVV10": -1.05, "HSE06-D3(BJ)": -0.98, "rev-vdW-DF2": -0.83, "RPBE": -0.87}, {"member": "B", "r²SCAN+rVV10": 0.24, "HSE06-D3(BJ)": 0.18, "rev-vdW-DF2": 0.62, "RPBE": 0.56}, {"member": "Bi", "r²SCAN+rVV10": -1.49, "HSE06-D3(BJ)": -1.38, "rev-vdW-DF2": -1.27, "RPBE": -1.3}, {"member": "C", "r²SCAN+rVV10": -0.19, "HSE06-D3(BJ)": -0.15, "rev-vdW-DF2": 0.0, "RPBE": -0.11}, {"member": "Ga", "note": "Its own record lists a doubt.", "r²SCAN+rVV10": -0.04, "HSE06-D3(BJ)": -0.28, "rev-vdW-DF2": 0.27, "RPBE": 0.23}, {"member": "In", "note": "Its own record lists a doubt.", "r²SCAN+rVV10": -0.54, "HSE06-D3(BJ)": -0.64, "rev-vdW-DF2": -0.42, "RPBE": -0.46}, {"member": "N", "note": "Its own record lists a doubt. On a finer k-mesh, r²SCAN+rVV10 gives -1.55 eV.", "r²SCAN+rVV10": -1.59, "HSE06-D3(BJ)": -1.73, "rev-vdW-DF2": -1.24, "RPBE": -1.44}, {"member": "P", "r²SCAN+rVV10": -0.89, "HSE06-D3(BJ)": -0.84, "rev-vdW-DF2": -0.66, "RPBE": -0.72}, {"member": "Pb", "r²SCAN+rVV10": -0.88, "HSE06-D3(BJ)": -0.82, "rev-vdW-DF2": -0.84, "RPBE": -0.89}, {"member": "S", "note": "Its own record lists a doubt.", "r²SCAN+rVV10": -2.04, "HSE06-D3(BJ)": -2.18, "rev-vdW-DF2": -1.73, "RPBE": -1.87}, {"member": "Sb", "note": "Its own record lists a doubt.", "r²SCAN+rVV10": -1.16, "HSE06-D3(BJ)": -1.04, "rev-vdW-DF2": -0.96, "RPBE": -0.97}, {"member": "Se", "note": "Its own record lists a doubt.", "r²SCAN+rVV10": -2.05, "HSE06-D3(BJ)": -2.14, "rev-vdW-DF2": -1.74, "RPBE": -1.86}, {"member": "Si", "r²SCAN+rVV10": 0.16, "HSE06-D3(BJ)": 0.17, "rev-vdW-DF2": 0.18, "RPBE": 0.17}, {"member": "Sn", "r²SCAN+rVV10": -0.35, "HSE06-D3(BJ)": -0.32, "rev-vdW-DF2": -0.3, "RPBE": -0.29}, {"member": "Te", "note": "Its own record lists a doubt.", "r²SCAN+rVV10": -2.12, "HSE06-D3(BJ)": -2.03, "rev-vdW-DF2": -1.86, "RPBE": -2.01}], "agreement": {"margin": 0.03, "all methods but RPBE": {"on_each_member's_sign": {"agree": 13, "disagree": 2, "too_close_to_tell": 1}, "on_each_pair's_order": {"agree": 110, "disagree": 5, "too_close_to_tell": 5}}, "all methods": {"on_each_member's_sign": {"agree": 13, "disagree": 2, "too_close_to_tell": 1}, "on_each_pair's_order": {"agree": 110, "disagree": 5, "too_close_to_tell": 5}}, "HSE06-D3(BJ) against r²SCAN+rVV10": {"on_each_member's_sign": {"agree": 15, "disagree": 0, "too_close_to_tell": 1}, "on_each_pair's_order": {"agree": 113, "disagree": 3, "too_close_to_tell": 4}, "mean_difference": -0.0169, "mean_absolute_difference_as_percent_of_the_mean_size": 9.6, "mean_absolute_difference_in_changes_between_members_as_percent_of_their_mean_size": 12.8}, "rev-vdW-DF2 against r²SCAN+rVV10": {"on_each_member's_sign": {"agree": 13, "disagree": 1, "too_close_to_tell": 2}, "on_each_pair's_order": {"agree": 114, "disagree": 1, "too_close_to_tell": 5}, "mean_difference": 0.209, "mean_absolute_difference_as_percent_of_the_mean_size": 22.5, "mean_absolute_difference_in_changes_between_members_as_percent_of_their_mean_size": 13.7}, "RPBE against r²SCAN+rVV10": {"on_each_member's_sign": {"agree": 14, "disagree": 1, "too_close_to_tell": 1}, "on_each_pair's_order": {"agree": 115, "disagree": 1, "too_close_to_tell": 4}, "mean_difference": 0.143, "mean_absolute_difference_as_percent_of_the_mean_size": 15.5, "mean_absolute_difference_in_changes_between_members_as_percent_of_their_mean_size": 10.5}}}]}